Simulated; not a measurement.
{"formula": "La3Ru4Sn13", "space_group": "Pm-3n", "property": "orbital make-up of the electronic states", "method": {"name": "r²SCAN, with Löwdin's projections of the states", "program": "our DFT code", "known_error": "In our tests on 61 crystals, our DFT code and VASP agreed within 0.05 eV on a centre and 1 point on a share nine times in ten, but another choice of orbitals often changes a share by 10 to 60% of itself, and typically moves a centre by 0.1 eV, or by 0.3 for an early metal's d and 0.7 for a metal's p."}, "notes": ["Our DFT code projects the states on free atoms' orbitals, made orthogonal by Löwdin's method, and our own script averages over energy, so counts and shares are approximate.", "A shell's centre is the mean energy of the middle 80% of its filled states, over all its element's atoms, and its marks are the means around their 10% and 90% points. Its count includes its share of the bonds, so a formally empty shell has one too.", "Energies are from the Fermi level, and states are counted down to −12 eV, or −17 for La 5d, Sn 5s and Sn 5p. A shell may have gaps between its marks, so its centre is a mean and needn't be a level. Weight in a distant band can pull a mark far out, and the centre too.", "Densities of states are of both spins, and are converged to about 5%, except beside narrow peaks and in dips. Those at the Fermi level are averaged over about 0.1 eV, so beside a steep edge they take in its tail.", "The rest of the states lies in shells that aren't named, such as most elements' outer s, or in no orbital, as between the atoms. Most metals' empty p shells aren't projected on, so their neighbours' counts and shares take in part of that weight.", "The d shell of La is wide enough to take in part of the neighbours' states, so its weight in the filled states and at the Fermi level can be too high.", "The f shell of La is empty in the free atom, so its count is mixed in from other states, and its weight in the filled states and at the Fermi level depends much on the projection.", "These states are calculated without spin–orbit coupling, which would split Sn 5p."], "structure": {"cell": {"a": 9.832}, "sites": [["La", "6c", 0.25, 0, 0.5], ["Ru", "8e", 0.25, 0.25, 0.25], ["Sn", "2a", 0, 0, 0], ["Sn", "24k", 0, 0.1546, 0.2987]], "relaxed_in": "r²SCAN", "starting_structure": "a calculated one from the Materials Project"}, "values": {"filled_shells": {"La 5d": {"electrons_per_atom": 2.2, "centre_eV": -2.6, "lower_mark_eV": -7.4, "upper_mark_eV": -0.6}, "La 4f": {"electrons_per_atom": 0.2, "centre_eV": -1.49, "lower_mark_eV": -4.6, "upper_mark_eV": -0.2}, "Ru 4d": {"electrons_per_atom": 7.6, "centre_eV": -2.07, "lower_mark_eV": -4.2, "upper_mark_eV": -0.7}, "Sn 5s": {"electrons_per_atom": 1.4, "centre_eV": -7.2, "lower_mark_eV": -9.6, "upper_mark_eV": -3.2}, "Sn 5p": {"electrons_per_atom": 2.4, "centre_eV": -2.88, "lower_mark_eV": -7.2, "upper_mark_eV": -0.7}}, "states_at_the_fermi_level_per_eV_per_atom": 0.43, "mean_states_per_eV_per_atom_in_ranges_from_the_fermi_level": {"−1.5 to 0 eV": 0.75, "−0.3 to 0 eV": 0.35, "0 to 0.3 eV": 0.49, "0 to 1.5 eV": 0.37}, "shares_at_the_fermi_level_percent": {"Sn 5p": 49, "Ru 4d": 21, "La 5d": 13, "Sn 5s": 9, "La 4f": 4, "the rest": 5}, "states_at_the_fermi_level_per_eV_per_atom_of_its_element": {"La 5d": 0.36, "La 4f": 0.1, "Ru 4d": 0.45, "Sn 5s": 0.057, "Sn 5p": 0.32}}, "ground_state": {"method": "r²SCAN", "program": "our DFT code", "energy_above_hull_meV_per_atom": 0, "magnetic_order": "none"}, "notes_on_the_results": {"notes": ["Within 1.5 eV of the Fermi level the density of states, per eV and atom and averaged over about 0.1 eV, is highest (1.08) at −1.05 eV. Within 1.5 eV of the Fermi level it is lowest (0.18) at +0.60 eV."]}, "run_times": {"this_property": ["Our DFT code, r²SCAN single point with density of states (40 atoms, 4×4×4 k-mesh, 7×7×7 k-mesh for the density of states): 2.0 min on 16 vCPUs (AMD EPYC)."]}}